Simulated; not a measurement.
{"material": "amorphous In₆₃Sn₃₂Mg₅ oxide", "family": "amorphous oxide semiconductors", "design": {"base": "In", "second": "Sn", "second_percent": 32, "third": "Mg", "third_percent": 5, "fourth": null, "fourth_percent": 0}, "nominal_atomic_percent": {"In": 23.91, "Mg": 1.9, "O": 62.05, "Sn": 12.14}, "method": "One cell of this glass, which learned potentials quenched from the melt and DFT then relaxed. One cell's values scatter about the glass's. Springs kept the hot anions from pairing. So fast a quench leaves more disorder than a real glass has, and the composition may really crystallise or unmix. VASP then calculated the cells in r²SCAN+rVV10 at one k-point, without spin. A cell counts as relaxed if no force is over 0.15 eV/Å. A learned potential proposes how the ions follow a strain or a field, and directions in which it slides are pinned. That can leave one cell's modulus a fifth too high. The moduli are Voigt's averages, an upper bound. Neighbours are counted within 1.32 times the cation's usual distance to its three nearest anions, and their means are over the cations. The mean bond length averages each kind of bond's median. The formation energy is from the elements' crystals and molecules, whose runs had their own cutoff and k-meshes, with no correction. The electrons' responses are plain r²SCAN's. ε∞ is from our DFT code, by perturbation theory on a 3×3×3 mesh, with the cells as VASP had relaxed them. The ions' part of κ is VASP's, with Born charges from a finite field at one k-point. The spectrum is VASP's, of independent electrons on a 3×3×3 mesh, with the empty bands raised by HSE06's shift. Tauc's line is fitted where α is 30,000 to 200,000 per cm, and no gap is given where it ends well below the cells' lowest transitions. The index is at 633 nm, from our DFT code's ε∞, with that spectrum's dispersion.", "check_against_measurements": {"summary": "Against measurements on dense films and bulk glasses of oxides and oxynitrides, this method's mean error, and its root-mean-square error in a change, were: density 1% low and 5% (45 cases); Young's modulus 18% low and 21% (29 cases); index 1% high and 3% (34 cases); dielectric constant κ 3% low and 37% (76 cases); Tauc gap 13% low and 23% (31 cases, and 1 with no value). Over amorphous materials of all sorts, they were 1% high and 2% for 50 bond lengths, and 1% high and 13% for 53 coordination numbers. No formation energy or thermal conductivity was compared. Those cases had ε∞ from VASP's finite field at one k-point, so the index and κ with our DFT code's ε∞ haven't been compared with measurements.", "properties": {"density": {"bar": "met", "least_change_taken_as_resolved": "12%"}, "Young's modulus": {"bar": "missed, with an error in a change of 21% (23% among films), against a bar of 11% and 64% for predicting no change", "least_change_taken_as_resolved": "26%"}, "refractive index": {"bar": "missed, with an error in a change of 4.1% among films, against a bar of 3.5% and 19% for predicting no change", "least_change_taken_as_resolved": "7%"}, "dielectric constant κ": {"bar": "missed, with an error in a change of 37% (45% among films), against a bar of 15% and 90% for predicting no change", "least_change_taken_as_resolved": "57%"}, "mean bond length": {"bar": "missed, with an error in a change of 2.7% among films, against a bar of 2% and 22% for predicting no change", "least_change_taken_as_resolved": "4%"}, "mean coordination number": {"bar": "missed, with an error in a change of 13% (15% among films), against a bar of 10% and 69% for predicting no change", "least_change_taken_as_resolved": "17%"}}}, "atoms_in_the_cell": {"In": 24, "Mg": 2, "O": 62, "Sn": 12}, "density_g_per_cm3": 6.622, "youngs_modulus_gpa": 117.624, "mean_coordination": 5.658, "mean_bond_length_angstrom": 2.136, "formation_energy_ev_per_atom": -1.819, "static_dielectric_constant": 14.952, "refractive_index": 2.159, "bulk_modulus_gpa": 118.267, "shear_modulus_gpa": 44.079, "electronic_dielectric_constant": 4.379, "hse06_gap_between_levels_at_gamma_ev": 2.196, "failures": [], "structure_from_the_learned_potential": {"cubic_cell_side_angstrom": 10.953, "positions_angstrom": {"In": [[0.51, 0.263, 0.362], [10.948, 7.885, 1.118], [9.136, 1.527, 2.341], [8.921, 7.404, 9.237], [5.038, 8.98, 5.303], [8.907, 0.105, 5.125], [9.542, 2.294, 9.71], [3.356, 4.34, 4.332], [7.323, 1.107, 7.764], [9.204, 3.611, 5.134], [2.905, 10.783, 7.993], [4.183, 6.034, 7.274], [2.698, 1.442, 2.608], [6.002, 8.671, 8.714], [8.228, 8.371, 3.02], [6.041, 1.898, 4.848], [3.045, 5.788, 1.33], [0.582, 3.776, 2.403], [3.009, 9.122, 2.099], [5.973, 7.067, 0.897], [8.496, 7.512, 6.156], [2.682, 8.288, 9.95], [0.509, 5.211, 10.118], [0.897, 1.482, 5.336]], "Mg": [[1.007, 7.477, 7.574], [4.611, 0.558, 10.763]], "O": [[1.487, 9.424, 0.55], [6.834, 7.789, 4.745], [5.863, 10.74, 4.509], [3.507, 8.527, 3.98], [5.616, 5.926, 10.069], [3.925, 3.1, 2.607], [7.428, 7.18, 7.91], [0.352, 1.675, 1.876], [6.497, 3.906, 3.759], [4.973, 7.969, 7.113], [2.22, 1.597, 6.954], [2.663, 6.876, 8.434], [8.117, 5.4, 5.459], [8.399, 9.819, 6.604], [7.62, 6.328, 2.381], [0.607, 1.582, 9.731], [2.036, 5.527, 3.178], [6.705, 1.733, 2.657], [10.075, 3.866, 0.062], [9.705, 9.405, 9.721], [9.249, 9.03, 1.311], [8.269, 10.612, 3.179], [1.496, 6.774, 0.103], [4.238, 2.701, 5.227], [10.913, 5.741, 8.163], [3.869, 7.721, 0.77], [2.744, 4.511, 6.458], [4.13, 9.785, 9.505], [1.365, 7.539, 5.658], [10.623, 2.87, 6.626], [4.979, 4.159, 8.037], [7.28, 4.102, 0.656], [7.865, 1.961, 5.815], [5.008, 5.47, 2.008], [1.68, 2.901, 3.968], [6.456, 0.03, 0.554], [0.02, 5.033, 5.196], [0.16, 10.446, 5.942], [9.668, 7.774, 4.403], [1.915, 4.08, 0.651], [3.279, 9.938, 6.185], [4.74, 5.776, 5.163], [10.595, 5.91, 2.258], [7.17, 8.211, 10.476], [2.663, 1.102, 0.495], [1.055, 8.297, 2.996], [9.656, 6.445, 10.862], [9.353, 3.648, 2.778], [4.19, 10.86, 2.018], [7.044, 10.445, 9.025], [1.782, 3.978, 8.894], [9.407, 0.879, 8.161], [1.769, 0.045, 3.83], [10.09, 8.021, 7.507], [3.701, 1.623, 9.067], [1.266, 9.487, 8.442], [9.226, 0.791, 0.323], [6.281, 8.703, 2.256], [7.584, 2.864, 9.024], [5.022, 2.856, 0.037], [9.977, 1.648, 4.304], [5.425, 1.225, 7.002]], "Sn": [[3.955, 2.615, 7.199], [2.312, 2.591, 10.198], [10.232, 10.023, 7.813], [0.847, 4.373, 7.028], [6.162, 10.693, 2.514], [8.907, 5.078, 1.348], [1.837, 9.345, 4.939], [6.541, 5.807, 4.272], [0.421, 6.653, 4.08], [6.125, 4.045, 9.765], [5.745, 3.461, 1.902], [8.083, 10.063, 10.784]]}}, "structure_relaxed_by_dft": {"cubic_cell_side_angstrom": 10.939, "positions_angstrom": {"In": [[0.495, 0.26, 0.335], [10.931, 7.888, 1.125], [9.119, 1.527, 2.327], [8.916, 7.364, 9.223], [5.037, 8.979, 5.3], [8.902, 0.106, 5.124], [9.552, 2.309, 9.67], [3.347, 4.337, 4.326], [7.313, 1.115, 7.758], [9.183, 3.606, 5.136], [2.897, 10.765, 7.985], [4.163, 6.027, 7.258], [2.691, 1.433, 2.599], [5.997, 8.636, 8.707], [8.218, 8.371, 3.025], [6.035, 1.907, 4.827], [3.04, 5.789, 1.338], [0.576, 3.762, 2.406], [3.008, 9.116, 2.101], [5.964, 7.07, 0.9], [8.481, 7.496, 6.148], [2.67, 8.274, 9.943], [0.521, 5.197, 10.118], [0.894, 1.479, 5.332]], "Mg": [[1.002, 7.459, 7.573], [4.589, 0.502, 10.743]], "O": [[1.482, 9.413, 0.552], [6.827, 7.785, 4.739], [5.836, 10.743, 4.494], [3.512, 8.505, 3.977], [5.584, 5.95, 10.045], [3.936, 3.079, 2.613], [7.414, 7.149, 7.903], [0.35, 1.661, 1.867], [6.509, 3.9, 3.745], [4.961, 7.952, 7.102], [2.223, 1.594, 6.94], [2.647, 6.85, 8.436], [8.09, 5.386, 5.469], [8.382, 9.786, 6.588], [7.614, 6.325, 2.384], [0.626, 1.599, 9.706], [2.033, 5.529, 3.177], [6.716, 1.742, 2.62], [10.066, 3.857, 0.072], [9.705, 9.378, 9.712], [9.237, 9.036, 1.314], [8.254, 10.602, 3.18], [1.489, 6.768, 0.115], [4.24, 2.712, 5.227], [10.871, 5.723, 8.17], [3.867, 7.716, 0.773], [2.732, 4.513, 6.445], [4.128, 9.757, 9.493], [1.365, 7.513, 5.659], [10.594, 2.86, 6.647], [4.979, 4.159, 8.017], [7.263, 4.131, 0.637], [7.855, 1.954, 5.805], [5.003, 5.472, 2.019], [1.683, 2.894, 3.96], [6.441, 0.024, 0.54], [0.009, 5.017, 5.192], [0.163, 10.424, 5.941], [9.658, 7.755, 4.401], [1.922, 4.072, 0.663], [3.274, 9.924, 6.177], [4.738, 5.764, 5.158], [10.581, 5.91, 2.258], [7.171, 8.195, 10.471], [2.659, 1.081, 0.489], [1.05, 8.294, 3.003], [9.641, 6.434, 10.863], [9.334, 3.644, 2.774], [4.188, 10.848, 2.012], [7.038, 10.42, 8.999], [1.795, 3.977, 8.884], [9.391, 0.867, 8.155], [1.782, 0.046, 3.841], [10.076, 7.997, 7.495], [3.708, 1.607, 9.053], [1.265, 9.465, 8.442], [9.209, 0.803, 0.299], [6.266, 8.696, 2.257], [7.589, 2.894, 8.999], [4.98, 2.917, 0.016], [9.968, 1.655, 4.296], [5.421, 1.219, 6.989]], "Sn": [[3.955, 2.608, 7.191], [2.345, 2.592, 10.192], [10.213, 9.998, 7.803], [0.841, 4.366, 7.026], [6.156, 10.686, 2.504], [8.898, 5.076, 1.352], [1.834, 9.321, 4.933], [6.529, 5.802, 4.264], [0.419, 6.636, 4.077], [6.121, 4.075, 9.736], [5.738, 3.466, 1.886], [8.073, 10.05, 10.758]]}}, "run_times": ["r²SCAN response to a field in our DFT code, 4 runs (100 atoms): 27 to 32 s each on one H100."]}